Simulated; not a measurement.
{"formula": "Ti4CoCu", "space_group": "P4/mmm", "property": "orbital make-up of the electronic states", "method": {"name": "r²SCAN, with Löwdin's projections of the states", "program": "our DFT code", "known_error": "In our tests on 61 crystals, our DFT code and VASP agreed within 0.05 eV on a centre and 1 point on a share nine times in ten, but another choice of orbitals often changes a share by 10 to 60% of itself, and typically moves a centre by 0.1 eV, or by 0.3 for an early metal's d and 0.7 for a metal's p."}, "notes": ["Our DFT code projects the states on free atoms' orbitals, made orthogonal by Löwdin's method, and our own script averages over energy, so counts and shares are approximate.", "A shell's centre is the mean energy of the middle 80% of its filled states, over all its element's atoms, and its marks are the means around their 10% and 90% points. Its count includes its share of the bonds, so a formally empty shell has one too.", "Energies are from the Fermi level, and states are counted down to −12 eV, or −17 for Ti 3d. A shell may have gaps between its marks, so its centre is a mean and needn't be a level. Weight in a distant band can pull a mark far out, and the centre too.", "Densities of states are of both spins, and are converged to about 5%, except beside narrow peaks and in dips. Those at the Fermi level are averaged over about 0.1 eV, so beside a steep edge they take in its tail.", "The rest of the states lies in shells that aren't named, such as most elements' outer s, or in no orbital, as between the atoms. Most metals' empty p shells aren't projected on, so their neighbours' counts and shares take in part of that weight.", "The remaining notes are on the crystal's structure and ground state.", "r²SCAN puts the magnetic metals Cr, Fe and Co too low in energy beside many of their compounds, so one that has been made can seem unstable, most of all where that element is among its competing phases.", "r²SCAN can give a metal moments that are too large, or that the real one lacks, and can choose the wrong order."], "caution": "The crystal's structure or ground state is in some doubt; see the notes after the results.", "values": {"filled_shells": {"Ti 3d": {"electrons_per_atom": 3.0, "centre_eV": -1.42, "lower_mark_eV": -3.5, "upper_mark_eV": -0.4}, "Co 3d": {"electrons_per_atom": 7.8, "centre_eV": -2.39, "lower_mark_eV": -3.6, "upper_mark_eV": -1.1}, "Cu 3d": {"electrons_per_atom": 9.7, "centre_eV": -3.46, "lower_mark_eV": -4.0, "upper_mark_eV": -2.5}}, "states_at_the_fermi_level_per_eV_per_atom": 0.56, "mean_states_per_eV_per_atom_in_ranges_from_the_fermi_level": {"−1.5 to 0 eV": 1.1, "−0.3 to 0 eV": 0.71, "0 to 0.3 eV": 0.56, "0 to 1.5 eV": 1.08}, "shares_at_the_fermi_level_percent": {"Ti 3d": 66, "Co 3d": 9, "Cu 3d": 3, "the rest": 22}, "states_at_the_fermi_level_per_eV_per_atom_of_its_element": {"Ti 3d": 0.56, "Co 3d": 0.29, "Cu 3d": 0.092}}, "structure": {"cell": {"a": 2.961, "c": 10.139}, "sites": [["Ti", "2g", 0, 0, 0.3323], ["Ti", "2h", 0.5, 0.5, 0.1488], ["Co", "1a", 0, 0, 0], ["Cu", "1d", 0.5, 0.5, 0.5]], "relaxed_in": "r²SCAN", "starting_structure": "a calculated one from the Open Quantum Materials Database"}, "ground_state": {"method": "r²SCAN", "program": "our DFT code", "energy_above_hull_meV_per_atom": 10, "magnetic_order": "ferromagnetic", "kind_of_order_is_decided_in_this_method": false}, "notes_on_the_results": {"notes": ["Within 1.5 eV of the Fermi level the density of states, per eV and atom and averaged over about 0.1 eV, is highest (2.32) at the upper end of that range. Within 1.5 eV of the Fermi level it is lowest (0.55) at +0.30 eV.", "The remaining notes are on the crystal's structure and ground state.", "The magnetic order is undecided, since the lowest states are too close to rank with confidence."]}, "run_times": {"this_property": ["Our DFT code, r²SCAN single point with density of states (6 atoms, 576 k-points, 3,388-point k-mesh for the density of states, spin-polarised): 28 s on 16 vCPUs (AMD EPYC)."]}}